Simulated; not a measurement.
{"material": "amorphous Si₂₅Te₄₀Se₃₅", "nominal_atomic_percent": {"Se": 35.0, "Si": 25.0, "Te": 40.0}, "how_its_cells_were_made": "A learned potential (a NEP) cooled 6 melts of about 100 atoms (starting temperature 1200 K) at 0.7 K/ps, under 0.3 GPa, and another, PET-MAD, annealed them. VASP, in r²SCAN+rVV10 without spin, then relaxed each glass's atoms and volume at 0 K. The melts were cooled under a load, which was chosen to bring six trial glasses near their measured densities. So fast a quench leaves more disorder than a real glass has, and the composition may really crystallise or unmix.", "cell": "Number 6 of 6. One cell's values scatter about the glass's.", "atoms_in_the_cell": {"Se": 35, "Si": 25, "Te": 40}, "structure": {"method": "A learned potential's quench, last relaxed in r²SCAN+rVV10 by our DFT code.", "cubic_cell_side_angstrom": 14.969, "positions_angstrom": {"Se": [[3.69, 0.43, 9.77], [3.22, 9.07, 11.87], [0.62, 2.41, 9.19], [13.42, 8.5, 12.66], [0.81, 5.72, 10.35], [0.58, 11.3, 5.59], [3.56, 7.63, 7.99], [13.84, 3.16, 12.45], [7.17, 13.95, 9.61], [1.35, 0.56, 12.46], [10.61, 12.73, 8.72], [4.83, 5.2, 5.51], [5.38, 1.53, 6.91], [11.62, 5.31, 13.79], [1.4, 4.75, 6.67], [8.55, 4.57, 5.6], [12.78, 0.2, 13.84], [9.49, 1.19, 4.36], [9.03, 9.69, 3.31], [6.8, 2.69, 10.38], [11.4, 8.04, 0.94], [14.94, 8.18, 7.46], [12.6, 1.42, 2.4], [6.09, 6.85, 11.49], [11.58, 13.31, 4.59], [10.54, 4.7, 2.5], [12.4, 3.82, 5.4], [6.34, 2.65, 3.38], [7.24, 7.15, 7.92], [9.27, 1.21, 7.85], [0.32, 12.26, 14.13], [12.45, 4.15, 9.04], [8.52, 13.46, 2.26], [4.07, 4.27, 9.46], [0.47, 13.86, 2.93]], "Si": [[6.7, 4.65, 4.23], [11.91, 5.81, 1.05], [5.44, 8.8, 12.47], [4.97, 2.19, 9.06], [1.8, 6.99, 6.67], [11.71, 0.61, 4.34], [3.88, 14.87, 7.56], [11.31, 13.88, 10.59], [3.38, 11.16, 10.97], [14.33, 3.93, 10.35], [2.02, 0.15, 4.12], [0.02, 9.08, 5.37], [14.09, 0.91, 12.1], [0.91, 11.66, 3.37], [12.48, 3.6, 3.11], [8.22, 0.99, 9.87], [13.09, 12.89, 13.89], [11.6, 7.61, 13.68], [1.49, 13.25, 12.43], [7.66, 8.07, 4.2], [8.55, 6.8, 6.05], [5.34, 7.14, 6.59], [9.35, 13.87, 4.36], [8.8, 13.95, 8.0], [1.86, 4.3, 8.86]], "Te": [[1.19, 12.12, 10.18], [12.73, 9.09, 4.2], [8.68, 2.69, 0.23], [4.16, 13.11, 1.46], [11.81, 11.84, 11.98], [8.32, 4.96, 13.68], [7.16, 6.36, 2.44], [6.94, 10.82, 11.82], [4.68, 3.47, 1.09], [5.52, 5.02, 13.41], [14.14, 5.05, 1.88], [13.08, 1.51, 6.22], [8.53, 10.29, 14.1], [10.66, 5.54, 10.2], [5.12, 10.91, 9.14], [1.5, 8.81, 0.55], [14.05, 10.3, 1.96], [2.24, 3.81, 14.39], [11.04, 7.2, 6.49], [7.13, 11.34, 2.5], [4.16, 12.41, 7.02], [1.48, 2.46, 3.32], [1.57, 0.32, 6.58], [7.84, 12.77, 6.01], [4.42, 14.38, 3.89], [9.63, 8.41, 12.36], [4.76, 0.92, 14.93], [11.99, 12.32, 1.08], [11.04, 8.05, 9.1], [5.59, 9.18, 5.11], [13.51, 14.88, 9.87], [3.94, 12.8, 12.85], [1.22, 1.59, 0.67], [7.41, 0.68, 13.86], [9.97, 0.81, 11.7], [0.13, 6.99, 13.88], [1.78, 7.65, 4.25], [3.68, 6.89, 0.08], [3.15, 10.73, 2.68], [5.76, 8.76, 0.01]]}}, "density": {"method": "The volume that VASP's r²SCAN+rVV10 gave after the learned potential's quench.", "known_error": "It was about 4% under the measured density in 32 chalcogenide glasses and films.", "g_per_cm3": 4.24}, "thermal_conductivity": {"method": "Calculated by the harmonic theory of Allen and Feldman, in r²SCAN+rVV10 without spin, by our plane-wave PAW DFT code. That relaxed the cell's atoms again at its volume, to 0.003 eV/Å, and found its force constants by perturbation theory, at 300 eV and Γ. They were interpolated to 4×4×4 wavevectors, with the long-ranged forces of the Born charges. A mode's diffusivity sums its couplings to the others by the heat flux, and we gave that sum's delta function a Gaussian's standard deviation of 0.38 meV, which is four spacings of the lower half of the modes. The modes have Bose–Einstein statistics, and the structure is frozen at every temperature. Anharmonicity, the long free paths of sound waves, any electrons' heat and a film's interfaces are left out.", "known_error": "It usually reads low, and it failed its check on changes. For about 35 chalcogenide glasses and films at room temperature, it gave a median of about 0.75 of the measured value, and 0.6 to 1.15 for eight in ten. Most bulk selenides read about 0.7, as did Ge₂Sb₂Te₅, the best-measured film, while one laboratory's films and two Te-rich glasses mostly read high. It followed the changes among bulk Ge–Ga–Se glasses, but among like tellurides it did worse than assuming none. Other temperatures are unchecked, and many such glasses soften or crystallise below 600 K.", "cautions": ["Some of these results are doubtful; see the notes after them."], "at_300_k_w_per_m_k": 0.12, "along_x_y_and_z_at_300_k_w_per_m_k": [0.131, 0.12, 0.108], "by_temperature_w_per_m_k": {"100 K": 0.107, "150 K": 0.113, "200 K": 0.117, "250 K": 0.119, "300 K": 0.12, "400 K": 0.121, "500 K": 0.122, "600 K": 0.122}, "notes_on_the_results": {"cautions": ["In this cell, some interpolated modes away from Γ are imaginary, and are left out."]}}, "dielectric_response": {"method": "Perturbation theory in r²SCAN+rVV10 by our DFT code, on one shifted k-point, with the ions' part from the harmonic modes at Γ. One soft mode can dominate that part in a cell.", "known_error": "These weren't checked against measurements, and defect levels in a quenched cell's gap can inflate them. In 99 chalcogenide cells the electronic constant was a median 6% above that of a method in VASP, and the static one 9%.", "electronic_dielectric_constant": 8.18, "static_dielectric_constant": 15.0, "mean_born_charges_e": {"Se": -1.32, "Si": 2.19, "Te": -0.22}}, "run_times": ["r²SCAN+rVV10 relaxation, perturbation theory with a field and Allen–Feldman sums in our DFT code (100 atoms): 1,157 s on 16 vCPUs (AMD EPYC)."]}